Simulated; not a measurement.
{"formula": "SrLa2Te4", "space_group": "Imma", "property": "relaxed structure and formation energy", "method": {"name": "r²SCAN+rVV10", "program": "dft"}, "notes": ["A learned potential took the relaxation's first steps, and DFT finished it. No distortion of lower symmetry was looked for, except any that an order of spins or orbitals brings, so the crystal may be unstable against one.", "The values with spin–orbit coupling rest on a further run, with no atom moved. All the others leave it out.", "The hull is built from a list of measured and predicted phases of these elements, in the same method. Most of those were relaxed by a learned potential and then loosely by DFT, which in a few left the potential's cell as it was.", "A label such as La1 counts that element's sites, in the structure's order.", "The formation energy is relative to fcc Sr (ferromagnetic in r²SCAN+rVV10, unlike the real metal; the moments lower that metal by about 8 meV per Sr atom), double hcp La and trigonal Te.", "The gap in r²SCAN+rVV10 is typically 20 to 30% too narrow, by our tests.", "With spin–orbit coupling a gap in r²SCAN+rVV10 is usually too narrow, so it needn't be nearer the real one than the gap without."], "structure": {"cell": {"a": 9.306, "b": 9.302, "c": 12.926}, "sites": [["Sr", "4a", 0, 0, 0], ["La", "4b", 0, 0, 0.5], ["La", "4c", 0.25, 0.25, 0.25], ["Te", "8h", 0, 0.0096, 0.2541], ["Te", "8i", 0.2434, 0.25, 0.5022]], "relaxed_in": "r²SCAN+rVV10", "before_relaxation": {"source": "a calculated one from the Alexandria database", "space_group": "Imma", "cell": {"a": 9.36, "b": 9.403, "c": 13.002}, "sites": [["Sr", "4a", 0, 0, 0], ["La", "4b", 0, 0, 0.5], ["La", "4c", 0.25, 0.25, 0.25], ["Te", "8h", 0, 0.013, 0.2548], ["Te", "8i", 0.2419, 0.25, 0.5013]]}}, "values": {"formation_energy_eV_per_atom": -1.844, "energy_above_hull_meV_per_atom": 87, "cohesive_energy_eV_per_atom": 4.76, "band_gap_eV": 1.24, "gap_is_direct": true, "least_direct_gap_eV": 1.24, "density_g_per_cm3": 5.2, "volume_Å3_per_atom": 39.96, "magnetic_order": "none", "formation_energy_with_spin_orbit_eV_per_atom": -1.838, "band_gap_with_spin_orbit_eV": 1.01, "least_direct_gap_with_spin_orbit_eV": 1.01, "dimensions_of_bonding": 3, "is_polar": false, "nearest_neighbours_Å": {"La–Te": 3.18, "Sr–Te": 3.29}, "neighbours": {"Sr": "6 Te (2 at 3.29 and 4 at 3.33 Å) [SrTe₆ octahedron]", "La1": "6 Te (2 at 3.18 and 4 at 3.25 Å) [LaTe₆ octahedron]", "La2": "6 Te (4 at 3.23 and 2 at 3.26 Å) [LaTe₆ octahedron]", "Te1": "3 La (1 at 3.18 and 2 at 3.23 Å) and 1 Sr at 3.29 Å", "Te2": "3 La (2 at 3.25 and 1 at 3.26 Å) and 2 Sr at 3.33 Å"}, "lowest_mixture_of_other_formulas": [{"formula": "La2Te3", "space_group": "Pnma", "share_of_atoms": 0.714, "formation_energy_eV_per_atom": -1.885, "structure_is_by_analogy": true}, {"formula": "SrTe", "space_group": "Fm-3m", "share_of_atoms": 0.286, "formation_energy_eV_per_atom": -2.04, "structure_is_from": "the Materials Project"}], "energy_above_that_mixture_meV_per_atom": 85}, "notes_on_the_results": {"notes": ["Through its 6 Te, Sr shares edges with 2 Sr and 6 La, and corners with 6 La. Through its 6 Te, La1 shares edges with 2 Sr and 6 La, and corners with 6 Sr. Through its 6 Te, La2 shares edges with 4 Sr and 6 La.", "The crystal lies 87 meV per atom above another structure of this formula, one built by analogy in space group I-42d. That structure has a formation energy of −1.930 eV per atom and 33.1 Å³ per atom, and is listed with 14 atoms in its primitive cell. On its own mesh of k-points, that structure's gap is 1.6 eV in r²SCAN+rVV10.", "No moments survive from a start with parallel spins.", "The band gap is direct, at Γ."], "on_the_method": {"known_error": "On compounds with a large volume per atom in our tests, it missed measured formation enthalpies by 0.06 eV per atom and volumes by 1.7% on average. Its competing phases and elements may have used any of our builds. Put on one zero, their energies agreed within 0.13 meV per atom in nine of ten, but about one magnetic run in fifty ended in another state."}}, "run_times": {"relaxation_and_ground_state": ["The learned potential PET-MAD, first guess at the structure, which DFT may not use (14 atoms): 10 s on 4 vCPUs (Intel Xeon).", "r²SCAN+rVV10 single point, 2 runs (14 atoms, 16 k-points): 21 s (spin-polarised) and 25 s on 4 vCPUs (Intel Xeon).", "r²SCAN+rVV10 relaxation, 2 runs (14 atoms): 7 s (72 k-points, 2 steps) and 11 s (16 k-points, 6 steps) on 16 vCPUs.", "r²SCAN+rVV10 single point with band energies (14 atoms, 16 k-points, bands at 55 k-points): 17 s on 16 vCPUs (AMD EPYC).", "r²SCAN+rVV10 single point with band energies (14 atoms, 16 k-points, bands at 4 k-points): 13 s on 4 vCPUs (Intel Xeon).", "r²SCAN+rVV10+SOC single point with band energies, 2 runs (14 atoms, 16 k-points): 14 s (bands at 10 k-points) and 80 s (with a search for the band edges over many further k-points) on 16 vCPUs.", "Together these used 39 vCPU-minutes."]}}